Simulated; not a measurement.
{"formula": "Cu2Mg(PO4)2", "space_group": "C2", "property": "electric field gradients and quadrupole couplings", "method": {"name": "r²SCAN+U (U = 3 eV on Cu)", "program": "dft", "known_error": "In our tests on 74 crystals, none a known magnet or with a U, 83 quadrupole couplings lay typically 10% from the measured ones, but small ones can be far off, and in four salts with nearly degenerate d orbitals Fe's Mössbauer splittings were mostly 1.6 to 3 times too large."}, "notes": ["The gradients are for atoms at rest. Vzz is the tensor's principal value of largest size. A coupling is the size of eQVzz/h, for the isotope's tabulated quadrupole moment Q (Stone, IAEA, INDC(NDS)-0833, 2021). A site's number counts its element's sites in the structure's order.", "The gradients are those of the magnetic state, whose order, uneven filling of the orbitals or slight distortion can give a site a gradient or an asymmetry that the structure's symmetry forbids. Where it makes a site's atoms differ, the largest is given. An NQR line leaves out the hyperfine field of that order, which would split it.", "The remaining notes are on the crystal's structure and ground state.", "In our tests on ten oxides and oxychlorides of divalent Cu, the gap in r²SCAN with a U missed measured ones by 0.4 eV on average, and was from 1.0 too narrow to 0.4 too wide.", "r²SCAN+U can choose the wrong magnetic order, or give one to a crystal that really has none."], "caution": "Some of these results are doubtful; see the notes after them.", "values": {"sites": {"Cu1": {"Vzz_1e21_V_per_m2": -11.2, "asymmetry": 0.22, "Vzz_axis": "along b", "isotope": "63Cu", "quadrupole_coupling_size_MHz": 59.4, "highest_NQR_line_MHz": 30.0}, "Cu2": {"Vzz_1e21_V_per_m2": -17.8, "asymmetry": 0.94, "Vzz_axis": "along b", "isotope": "63Cu", "quadrupole_coupling_size_MHz": 94.8, "highest_NQR_line_MHz": 54.0}, "Mg": {"Vzz_1e21_V_per_m2": -2.71, "asymmetry": 0.23, "isotope": "25Mg", "quadrupole_coupling_size_MHz": 13.0, "highest_NQR_line_MHz": 3.87}, "P1": {"Vzz_1e21_V_per_m2": 2.25, "asymmetry": 0.09}, "P2": {"Vzz_1e21_V_per_m2": -0.52, "asymmetry": 0.45}, "O1": {"Vzz_1e21_V_per_m2": 10.0, "asymmetry": 0.52, "isotope": "17O", "quadrupole_coupling_size_MHz": 6.19, "highest_NQR_line_MHz": 1.77}, "O2": {"Vzz_1e21_V_per_m2": 9.19, "asymmetry": 0.41, "isotope": "17O", "quadrupole_coupling_size_MHz": 5.69, "highest_NQR_line_MHz": 1.65}, "O3": {"Vzz_1e21_V_per_m2": 9.18, "asymmetry": 0.84, "isotope": "17O", "quadrupole_coupling_size_MHz": 5.68, "highest_NQR_line_MHz": 1.54}, "O4": {"Vzz_1e21_V_per_m2": 8.77, "asymmetry": 0.88, "isotope": "17O", "quadrupole_coupling_size_MHz": 5.43, "highest_NQR_line_MHz": 1.46}}}, "structure": {"cell": {"a": 5.518, "b": 9.483, "c": 6.061, "beta": 116.25}, "sites": [["Cu", "2a", 0, 0, 0], ["Cu", "2b", 0, 0.2313, 0.5], ["Mg", "2a", 0, 0.3482, 0], ["P", "2a", 0, 0.6399, 0], ["P", "2b", 0, 0.895, 0.5], ["O", "4c", 0.0433, 0.9947, 0.3233], ["O", "4c", 0.1029, 0.5377, 0.8621], ["O", "4c", 0.2337, 0.7415, 0.1571], ["O", "4c", 0.2491, 0.8002, 0.6459]], "relaxed_in": "r²SCAN+U (U = 3 eV on Cu)", "starting_structure": "a calculated one from the Materials Project"}, "ground_state": {"method": "r²SCAN+U", "program": "dft", "energy_above_hull_meV_per_atom": 71, "magnetic_order": "antiferromagnetic"}, "notes_on_the_results": {"notes": ["By Löwdin's projections, Cu1's d orbitals hold 9.23 electrons, and dxy + dx²−y² − (dxz + dyz)/2 − dz² is −0.67, with z along the axis of Vzz; Cu2's d orbitals hold 9.22 electrons, and dxy + dx²−y² − (dxz + dyz)/2 − dz² is −0.67, with z along the axis of Vzz. These counts move charge from anions to cations, so they compare only between sites with like neighbours, and to about 0.03 electron. A positive imbalance makes Vzz more positive, but uneven p orbitals, which aren't counted, often outweigh it.", "Where the asymmetry is near 1, Vzz's sign and axis say little.", "The remaining notes are on the crystal's structure and ground state.", "Another structure of this formula, one from the Materials Project in space group P1, lies 71 meV per atom below the crystal.", "The electrons with a U may settle in several states, and this is the lowest that a search found in this cell."]}, "run_times": {"this_property": ["r²SCAN+U single point with electric field gradients (26 atoms, 147 k-points, spin-polarised): 2.5 min on 16 vCPUs (Intel Xeon).", "r²SCAN+U single point (26 atoms, 147 k-points, spin-polarised): 2.7 min on 16 vCPUs (Intel Xeon).", "Together these used 84 vCPU-minutes."]}}